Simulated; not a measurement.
{"formula": "BaMg2Si", "space_group": "P4/nmm", "property": "orbital make-up of the electronic states", "method": {"name": "r²SCAN, with Löwdin's projections of the states", "program": "our DFT code", "known_error": "In our tests on 61 crystals, our DFT code and VASP agreed within 0.05 eV on a centre and 1 point on a share nine times in ten, but another choice of orbitals often changes a share by 10 to 60% of itself, and typically moves a centre by 0.1 eV, or by 0.3 for an early metal's d and 0.7 for a metal's p."}, "notes": ["Our DFT code projects the states on free atoms' orbitals, made orthogonal by Löwdin's method, and our own script averages over energy, so counts and shares are approximate.", "A shell's centre is the mean energy of the middle 80% of its filled states, over all its element's atoms, and its marks are the means around their 10% and 90% points. Its count includes its share of the bonds, so a formally empty shell has one too.", "Energies are from the Fermi level, and states are counted down to −17 eV. A shell may have gaps between its marks, so its centre is a mean and needn't be a level. Weight in a distant band can pull a mark far out, and the centre too.", "Densities of states are of both spins, and are converged to about 5%, except beside narrow peaks and in dips. Those at the Fermi level are averaged over about 0.1 eV, so beside a steep edge they take in its tail.", "The empty d shell of Ba is projected on for the shares, and not for the counts.", "The d shell of Ba is wide enough to take in part of the neighbours' states, so its weight at the Fermi level can be too high.", "These states are calculated without spin–orbit coupling, which would split Ba 5p."], "caution": "Some of these results are doubtful; see the notes after them.", "structure": {"origin_choice": 2, "cell": {"a": 4.597, "c": 10.674}, "sites": [["Ba", "2c", 0.25, 0.25, 0.253], ["Mg", "2a", 0.75, 0.25, 0], ["Mg", "2c", 0.25, 0.25, 0.5793], ["Si", "2c", 0.25, 0.25, 0.8514]], "relaxed_in": "r²SCAN", "starting_structure": "a calculated one from the Alexandria database"}, "values": {"filled_shells": {"Ba 5p": {"electrons_per_atom": 6.0, "centre_eV": -14.03, "lower_mark_eV": -14.1, "upper_mark_eV": -13.8}, "Si 3p": {"electrons_per_atom": 4.4, "centre_eV": -2.04, "lower_mark_eV": -3.8, "upper_mark_eV": -0.9}}, "states_at_the_fermi_level_per_eV_per_atom": 0.22, "mean_states_per_eV_per_atom_in_ranges_from_the_fermi_level": {"−1.5 to 0 eV": 0.47, "−0.3 to 0 eV": 0.2, "0 to 0.3 eV": 0.25, "0 to 1.5 eV": 0.58}, "shares_at_the_fermi_level_percent": {"Ba 5d": 44, "Si 3p": 12, "the rest": 44}, "states_at_the_fermi_level_per_eV_per_atom_of_its_element": {"Ba 5d": 0.39, "Si 3p": 0.11}}, "ground_state": {"method": "r²SCAN", "program": "our DFT code", "energy_above_hull_meV_per_atom": 84, "magnetic_order": "none"}, "notes_on_the_results": {"notes": ["Within 1.5 eV of the Fermi level the density of states, per eV and atom and averaged over about 0.1 eV, is highest (1.08) at +1.40 eV. Within 1.5 eV of the Fermi level it is lowest (0.20) at −0.15 eV.", "The rest of the states lies in shells that aren't named, such as most elements' outer s, or in no orbital, as between the atoms. At the Fermi level it is so large that the named shells are a poor description. Most metals' empty p shells aren't projected on, so their neighbours' counts and shares take in part of that weight."]}, "run_times": {"this_property": ["Our DFT code, r²SCAN single point with density of states, 2 runs (8 atoms, 256 k-points, 1,176-point k-mesh for the density of states): 15 to 16 s each on 16 vCPUs (AMD EPYC).", "Of these, the runs added for the analysis of the shells (methods run: r²SCAN) used 4.0 vCPU-minutes.", "Of these, the runs added for the analysis of the Fermi level (methods run: r²SCAN) used 4.3 vCPU-minutes.", "A calculation may also rest on runs that weren't added for it."]}}